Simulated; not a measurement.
{"material": "amorphous B₅₉Si₄₁ oxide", "nominal_atomic_percent": {"B": 21.81, "O": 63.03, "Si": 15.16}, "how_its_cells_were_made": "The learned potential PET-MAD-S 1.6 cooled 6 melts of about 100 atoms (starting temperature 4100 to 4500 K) at 110 to 120 K/ps, with its pressure corrected to DFT's, to 45% of their starting temperature, and then to 300 K in a few ps. VASP, in r²SCAN+rVV10 without spin, then relaxed each glass's atoms and volume at 0 K. Springs kept the hot anions from pairing. So fast a quench leaves more disorder than a real glass has, and the composition may really crystallise or unmix.", "cell": "Number 4 of 6. One cell's values scatter about the glass's.", "atoms_in_the_cell": {"B": 22, "O": 63, "Si": 15}, "structure": {"method": "A learned potential's quench, last relaxed in r²SCAN+rVV10 by our DFT code.", "cubic_cell_side_angstrom": 11.167, "positions_angstrom": {"B": [[1.94, 10.26, 3.08], [9.16, 8.26, 6.93], [10.7, 3.95, 0.76], [3.66, 1.86, 6.7], [10.28, 6.42, 1.29], [3.97, 7.38, 1.66], [6.54, 4.86, 7.09], [6.16, 10.27, 9.2], [2.63, 7.2, 10.84], [10.18, 1.62, 0.48], [10.82, 6.87, 5.82], [3.17, 10.69, 9.56], [5.81, 3.61, 11.09], [8.6, 6.17, 10.71], [2.46, 9.05, 7.51], [11.14, 4.48, 6.3], [3.43, 10.42, 0.91], [3.06, 6.76, 3.89], [5.88, 10.08, 0.31], [8.43, 1.75, 7.85], [0.63, 2.68, 10.24], [6.0, 1.92, 7.26]], "O": [[8.63, 2.83, 8.67], [7.43, 1.76, 1.95], [3.33, 3.03, 7.33], [7.0, 4.95, 8.35], [1.47, 2.65, 9.17], [9.44, 6.89, 0.32], [5.34, 4.76, 0.47], [1.76, 6.56, 3.54], [7.81, 8.06, 6.84], [8.15, 10.62, 3.02], [2.33, 7.69, 7.66], [7.11, 10.5, 0.69], [5.35, 5.46, 6.78], [6.39, 0.43, 9.54], [7.1, 3.54, 10.63], [5.65, 2.55, 8.44], [8.45, 5.35, 4.2], [2.85, 10.36, 10.84], [6.42, 3.8, 3.35], [0.82, 3.57, 6.82], [5.16, 7.33, 0.99], [6.73, 9.89, 5.26], [1.25, 9.09, 3.09], [9.71, 9.48, 7.16], [1.41, 7.09, 10.17], [6.67, 1.15, 4.31], [2.79, 9.87, 8.55], [2.66, 10.63, 2.0], [4.99, 1.56, 6.43], [7.23, 4.15, 6.13], [3.96, 7.32, 3.01], [3.64, 6.87, 9.92], [2.21, 9.55, 6.27], [5.01, 2.48, 10.94], [2.78, 7.51, 0.98], [3.86, 0.69, 9.29], [7.3, 1.56, 7.06], [9.99, 2.83, 1.13], [8.98, 0.05, 5.32], [1.89, 11.1, 4.14], [10.76, 7.33, 2.17], [0.25, 0.11, 6.25], [7.14, 5.94, 2.02], [9.44, 0.86, 7.78], [10.93, 7.73, 4.77], [9.05, 5.11, 9.96], [8.6, 2.79, 4.25], [0.38, 5.71, 5.9], [3.51, 6.39, 5.12], [2.2, 5.14, 8.39], [9.84, 4.09, 6.17], [4.79, 10.31, 1.1], [7.25, 6.48, 10.7], [6.23, 9.88, 7.9], [2.69, 1.0, 6.34], [5.25, 8.02, 6.26], [9.44, 0.52, 0.84], [6.04, 6.28, 4.39], [5.76, 9.47, 10.22], [0.46, 3.86, 10.92], [9.95, 7.14, 6.84], [10.53, 5.09, 1.47], [11.12, 1.54, 10.65]], "Si": [[1.76, 11.02, 5.75], [1.96, 3.6, 7.95], [6.5, 8.99, 6.58], [8.04, 0.27, 1.62], [6.2, 6.14, 0.71], [5.04, 6.54, 5.63], [7.61, 11.01, 4.51], [7.92, 4.09, 9.35], [6.98, 5.35, 3.49], [5.2, 1.55, 9.62], [2.37, 6.64, 8.88], [7.24, 2.39, 3.43], [0.59, 7.66, 3.37], [9.89, 10.99, 6.62], [8.58, 4.09, 5.22]]}}, "density": {"method": "The volume that VASP's r²SCAN+rVV10 gave after the learned potential's quench.", "known_error": "It was 4% from the measured density (root mean square) in 45 oxide glasses and dense films.", "g_per_cm3": 1.99}, "thermal_conductivity": {"method": "Calculated by the harmonic theory of Allen and Feldman, in r²SCAN+rVV10 without spin, by our plane-wave PAW DFT code. That relaxed the cell's atoms again at its volume, to 0.003 eV/Å, and found its force constants by perturbation theory, at 500 eV and Γ. They were interpolated to 4×4×4 wavevectors, with the long-ranged forces of the Born charges. A mode's diffusivity sums its couplings to the others by the heat flux, and we gave that sum's delta function a Gaussian's standard deviation of 1.9 meV, which is four spacings of the lower half of the modes. The modes have Bose–Einstein statistics, and the structure is frozen at every temperature. Anharmonicity, the long free paths of sound waves, any electrons' heat and a film's interfaces are left out.", "known_error": "It usually reads low, and it failed its check on films. For about 55 bulk oxide glasses at room temperature, it gave a median 0.8 of the measured value, and 0.65 to 1.1 for eight in ten. About a quarter of those were measured as diffusivities, which we multiplied by our own heat capacities. For 19 oxide and nitride films the median was 0.8 too, but that range was 0.5 to 1.6, and it predicted the changes between one laboratory's films no better than assuming none. In–Zn and In–Ga–Zn oxides read 0.45 to 0.75, and no oxide of Hf or Zr could be checked. Other temperatures are nearly unchecked, and the cold values can be much lower still, as Si₃N₄'s was at 100 K.", "cautions": ["Some of these results are doubtful; see the notes after them."], "at_300_k_w_per_m_k": 0.659, "along_x_y_and_z_at_300_k_w_per_m_k": [0.598, 0.624, 0.754], "by_temperature_w_per_m_k": {"100 K": 0.337, "150 K": 0.451, "200 K": 0.537, "250 K": 0.605, "300 K": 0.659, "400 K": 0.74, "500 K": 0.798, "600 K": 0.839}, "notes_on_the_results": {"cautions": ["In this cell, some interpolated modes away from Γ are imaginary, and are left out."]}}, "dielectric_response": {"method": "Perturbation theory in r²SCAN+rVV10 by our DFT code, on a shifted 2×2×2 mesh, with the ions' part from the harmonic modes at Γ. One soft mode can dominate that part in a cell.", "known_error": "These weren't themselves checked against measurements. In 356 oxide cells both constants were a median 2% above those of a method in VASP, whose static constant erred by about 25% against measured oxides. That one was 1.6 to 1.8 times too high for five of nine films with much La or Zr, and only 0.4 to 0.6 of the four highest measured constants, those of Nb₂O₅, SrTa₂O₆, LaLuO₃ and a bismuth borate.", "electronic_dielectric_constant": 2.12, "static_dielectric_constant": 3.5, "mean_born_charges_e": {"B": 2.21, "O": -1.54, "Si": 3.22}}, "run_times": ["r²SCAN+rVV10 relaxation, perturbation theory with a field and Allen–Feldman sums in our DFT code (100 atoms): 346 s on 16 vCPUs (AMD EPYC)."]}